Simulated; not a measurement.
{"formula": "SrY2O4", "space_group": "Pnma", "property": "relaxed structure and formation energy", "method": {"name": "r²SCAN", "program": "dft", "known_error": "On oxides and halides in our tests, it missed measured formation enthalpies by 0.07 eV per atom and volumes by 1% on average. Its competing phases and elements may have used one too. Put on one zero, their energies agreed within 0.13 meV per atom in nine of ten, but about one magnetic run in fifty ended in another state."}, "notes": ["The hull is built from a list of measured and predicted phases of these elements, in the same method. Most of those were relaxed by a learned potential and then loosely by DFT, which in a few left the potential's cell as it was.", "In our tests the cohesive energies of 22 transition metals missed by 0.4 eV per atom on average, and a compound carries its elements' errors in proportion.", "A label such as Y1 counts that element's sites, in the structure's order.", "The formation energy is relative to fcc Sr (ferromagnetic in r²SCAN, unlike the real metal; the moments lower that metal by about 8 meV per Sr atom), hcp Y (ferromagnetic in r²SCAN, unlike the real metal; the moments lower that metal by about 40 meV per Y atom) and O₂ molecules.", "Our list of phases has no other structure of this formula, so none was compared.", "The gap in r²SCAN is typically 20 to 30% too narrow, by our tests."], "values": {"formation_energy_eV_per_atom": -3.626, "energy_above_hull_meV_per_atom": 0, "cohesive_energy_eV_per_atom": 6.68, "band_gap_eV": 4.29, "gap_is_direct": true, "least_direct_gap_eV": 4.29, "density_g_per_cm3": 5.35, "volume_Å3_per_atom": 14.62, "magnetic_order": "none", "dimensions_of_bonding": 3, "is_polar": false, "nearest_neighbours_Å": {"Y–O": 2.21, "Sr–O": 2.61}, "neighbours": {"Sr": "8 O at 2.61 to 2.88 Å", "Y1 and Y2": "6 O at 2.21 to 2.36 Å [YO₆ octahedron, angles 79 to 109°]", "O1 and O2": "3 Y at 2.26 to 2.33 Å and 2 Sr at 2.62 to 2.72 Å", "O3": "3 Y (1 at 2.31 and 2 at 2.36 Å) and 2 Sr at 2.61 Å", "O4": "3 Y (2 at 2.21 and 1 at 2.25 Å) and 2 Sr at 2.76 and 2.88 Å"}, "shortest_distances_of_other_pairs_Å": {"Sr–Y": 3.32, "Sr–Sr": 3.41, "Y–Y": 3.41}, "lowest_mixture_of_other_formulas": [{"formula": "Y2O3", "space_group": "Ia-3", "share_of_atoms": 0.714, "formation_energy_eV_per_atom": -3.871, "structure_is_from": "the Materials Project"}, {"formula": "SrO", "space_group": "Fm-3m", "share_of_atoms": 0.286, "formation_energy_eV_per_atom": -2.976, "structure_is_from": "the Materials Project"}], "energy_above_that_mixture_meV_per_atom": -11}, "measured": ["Measured at an unlisted temperature: a = 10.080 Å, b = 3.400 Å and c = 11.910 Å (Müller-Buschbaum, Zeitschrift für anorganische und allgemeine Chemie, 1968; COD 2002282). The relaxed volume is 0.3% larger. In the measured cell, the relaxed fractional coordinates put every atom within 0.22 Å of its measured place. One Sr atom's 8 nearest O in the measured crystal lie at a mean of 2.58 Å, and in the relaxed one the same atoms lie at a mean of 2.69 Å. One Y atom's 6 nearest O in the measured crystal lie at a mean of 2.37 Å, and in the relaxed one the same atoms lie at a mean of 2.29 Å. Either the calculation or the measurement may be at fault, since published coordinates are often much less sure than the cell.", "Measured: band gap 6.1 eV (vacuum-ultraviolet reflectance).", "Measured: density 5.28 g/cm³ (polycrystal, 298 K, 98.8% dense, geometric measurement).", "Measured: density 5.28 g/cm³ (ceramic, 298 K, bulk density of sintered sample, 98.8% dense).", "Measured: volume 14.58 Å³/atom (diffraction)."], "structure": {"cell": {"a": 10.072, "b": 3.409, "c": 11.92}, "sites": [["Sr", "4c", 0.2472, 0.25, 0.1496], ["Y", "4c", 0.0769, 0.25, 0.3879], ["Y", "4c", 0.0771, 0.25, 0.8895], ["O", "4c", 0.075, 0.25, 0.5773], ["O", "4c", 0.2886, 0.25, 0.8249], ["O", "4c", 0.3742, 0.25, 0.5199], ["O", "4c", 0.4853, 0.25, 0.2839]], "relaxed_in": "r²SCAN", "before_relaxation": {"source": "a measured one from the Crystallography Open Database", "space_group": "Pnma", "cell": {"a": 10.08, "b": 3.4, "c": 11.91}, "sites": [["Sr", "4c", 0.249, 0.25, 0.153], ["Y", "4c", 0.074, 0.25, 0.391], ["Y", "4c", 0.076, 0.25, 0.891], ["O", "4c", 0.086, 0.25, 0.59], ["O", "4c", 0.29, 0.25, 0.807], ["O", "4c", 0.361, 0.25, 0.533], ["O", "4c", 0.48, 0.25, 0.276]]}}, "notes_on_the_results": {"notes": ["DFT reaches this structure both by itself and after a learned potential has taken the relaxation's first steps. No distortion of lower symmetry was looked for, except any that an order of spins or orbitals brings, so the crystal may be unstable against one.", "Through its 8 O, Sr shares faces with 2 Sr and 2 Y, edges with 5 Y, and corners with 2 Sr and 8 Y. Through its 6 O, Y1 shares faces with 2 Sr, edges with 4 Y, and corners with 6 Sr and 4 Y (Y–O–Y 116 to 130°). Through its 6 O, Y2 shares edges with 5 Sr and 4 Y, and corners with 2 Sr and 4 Y (Y–O–Y 116 to 130°).", "The relaxed crystal is itself among the listed phases, one from the Materials Project, and the Materials Project or the COD lists a sample in its space group.", "No moments survive from a start with parallel spins.", "The band gap is direct, at Γ."]}, "run_times": {"relaxation_and_ground_state": ["The learned potential PET-MAD, first guess at the structure, which DFT may not use (28 atoms): 10 s on 4 vCPUs (AMD EPYC).", "r²SCAN single point, 3 runs (28 atoms): from 25 s (96 k-points) to 70 s (24 k-points, spin-polarised) on 4 vCPUs, summing to 2.3 min.", "r²SCAN relaxation, 2 runs (28 atoms): 36 s (20 k-points, 6 steps) and 46 s (24 k-points, 5 steps) on 4 vCPUs (Intel Xeon).", "r²SCAN single point with band energies, 2 runs (28 atoms, 24 k-points): 16 s (bands at 4 k-points) and 35 s (bands at 66 k-points) on 4 vCPUs (Intel Xeon 6975P-C).", "Together these used 19 vCPU-minutes."]}}